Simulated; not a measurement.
{"formula": "Ni5Cu2Ga2", "space_group": "C2/m", "property": "Bader charges", "method": {"name": "r²SCAN, with Bader's analysis of the density", "program": "our DFT code", "known_error": "In our tests on over 100 crystals, our DFT code's and VASP's mean charges of an element differed by 0.01 e in the median, and by about 0.3 e at most, in perchlorates, where our DFT code's match a calculation with all the electrons."}, "notes": ["A Bader charge is not an oxidation state: in a salt it's usually smaller, and in an alloy it also counts how the atoms share the space.", "Our own script averages the atoms' charges, and gives any maximum of the density on a bond between two like atoms of a non-metal or metalloid to those atoms.", "Electrons between the atoms, as in an electride, count as an atom's unless the density has a maximum there."], "structure": {"cell": {"a": 10.794, "b": 3.622, "c": 5.484, "beta": 107.91}, "sites": [["Ni", "2a", 0, 0, 0], ["Ni", "4i", 0.2183, 0, 0.3287], ["Ni", "4i", 0.3386, 0, 0.0055], ["Cu", "4i", 0.442, 0, 0.6658], ["Ga", "4i", 0.1272, 0, 0.6878]], "relaxed_in": "r²SCAN", "starting_structure": "a calculated one from the Alexandria database"}, "values": {"mean_charges_e": {"Ni": -0.13, "Cu": -0.03, "Ga": 0.36}, "mean_basin_volumes_Å3": {"Ni": 11.2, "Cu": 11.3, "Ga": 11.7}}, "ground_state": {"method": "r²SCAN", "program": "our DFT code", "energy_above_hull_meV_per_atom": 81, "magnetic_order": "none"}, "run_times": {"this_property": ["Our DFT code, r²SCAN single point with Bader charges (9 atoms, 972 k-points): 26 s on 16 vCPUs (AMD EPYC)."]}}